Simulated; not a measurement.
{"formula": "TlSrCrF6", "space_group": "Imma", "property": "band gap", "method": {"name": "HSE06, without phonons or spin–orbit coupling, but for the values that name the coupling", "program": "dft", "known_error": "In our tests on 44 magnetic insulators of 3d metals, HSE06 missed the measured gap, mostly an edge of absorption, by 0.7 eV on average, and was usually too wide."}, "notes": ["The least direct gap is taken within one spin.", "Excitations within a partly filled d shell can absorb light far below this gap.", "That is with the moments along c, and is only an estimate, since a magnet's band edges may be other states in the two methods.", "Coordinates of k are in the reciprocal axes of the conventional cell.", "The remaining notes are on the crystal's structure and ground state.", "r²SCAN+U can choose the wrong magnetic order, or give one to a crystal that really has none."], "caution": "The crystal's structure or ground state is in some doubt; see the notes after the results.", "structure": {"cell": {"a": 7.356, "b": 8.009, "c": 10.037}, "sites": [["Tl", "4e", 0, 0.25, 0.5969], ["Sr", "4a", 0, 0, 0], ["Cr", "4c", 0.25, 0.25, 0.25], ["F", "4e", 0, 0.25, 0.1863], ["F", "4e", 0, 0.25, 0.8745], ["F", "16j", 0.2125, 0.083, 0.3805]], "relaxed_in": "r²SCAN+U (U = 1 eV on Cr)", "starting_structure": "a calculated one from the Alexandria database"}, "values": {"band_gap_eV": 4.41, "gap_type": "indirect", "valence_top_at": "zone-boundary point k = (0, 0, 1)", "conduction_bottom_at": "Γ", "least_direct_gap_eV": 4.53, "least_direct_gap_at": "zone-boundary point k = (0, 0, 1)", "band_gap_with_spin_orbit_eV": 4.41, "sizes_of_the_largest_moments_within_atomic_spheres_μB": {"Cr": 2.41}}, "ground_state": {"method": "r²SCAN+U", "program": "dft", "energy_above_hull_meV_per_atom": 36, "band_gap_eV": 2.86, "band_gap_with_spin_orbit_eV": 2.86, "magnetic_order": "ferromagnetic", "kind_of_order_is_decided_in_this_method": false}, "notes_on_the_results": {"notes": ["Both edges belong to the majority spin.", "Spin–orbit coupling doesn't change the gap in r²SCAN+U on this structure, and so is taken not to change HSE06's.", "The remaining notes are on the crystal's structure and ground state.", "The magnetic order is undecided, since the lowest states are too close to rank with confidence.", "The gap depends on the order: in r²SCAN+U and on the same k-points, another state, with opposed spins and no net moment, has a gap that is 0.16 eV wider."]}, "run_times": {"this_property": ["HSE06 single point with band energies (18 atoms, 3×3×3 k-mesh, bands at 5 k-points, spin-polarised): 38 s on 16 vCPUs (Intel Xeon)."]}}